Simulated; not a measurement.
{"formula": "Ta3NbRu2", "space_group": "Cmmm", "property": "orbital make-up of the electronic states", "method": {"name": "r²SCAN, with Löwdin's projections of the states", "program": "our DFT code", "known_error": "In our tests on 61 crystals, our DFT code and VASP agreed within 0.05 eV on a centre and 1 point on a share nine times in ten, but another choice of orbitals often changes a share by 10 to 60% of itself, and typically moves a centre by 0.1 eV, or by 0.3 for an early metal's d and 0.7 for a metal's p."}, "notes": ["Our DFT code projects the states on free atoms' orbitals, made orthogonal by Löwdin's method, and our own script averages over energy, so counts and shares are approximate.", "A shell's centre is the mean energy of the middle 80% of its filled states, over all its element's atoms, and its marks are the means around their 10% and 90% points. Its count includes its share of the bonds, so a formally empty shell has one too.", "Energies are from the Fermi level, and states are counted down to −12 eV, or −17 for Ta 5d and Nb 4d. A shell may have gaps between its marks, so its centre is a mean and needn't be a level. Weight in a distant band can pull a mark far out, and the centre too.", "Densities of states are of both spins, and are converged to about 5%, except beside narrow peaks and in dips. Those at the Fermi level are averaged over about 0.1 eV, so beside a steep edge they take in its tail.", "The rest of the states lies in shells that aren't named, such as most elements' outer s, or in no orbital, as between the atoms. Most metals' empty p shells aren't projected on, so their neighbours' counts and shares take in part of that weight.", "These states are calculated without spin–orbit coupling, which would split Ta 5d."], "structure": {"cell": {"a": 4.514, "b": 13.656, "c": 3.176}, "sites": [["Ta", "2a", 0, 0, 0], ["Ta", "4i", 0, 0.3325, 0], ["Nb", "2c", 0.5, 0, 0.5], ["Ru", "4j", 0, 0.17, 0.5]], "relaxed_in": "r²SCAN", "starting_structure": "a calculated one from the Alexandria database"}, "values": {"filled_shells": {"Ta 5d": {"electrons_per_atom": 3.8, "centre_eV": -2.97, "lower_mark_eV": -5.1, "upper_mark_eV": -0.9}, "Nb 4d": {"electrons_per_atom": 4.5, "centre_eV": -2.22, "lower_mark_eV": -4.6, "upper_mark_eV": -0.6}, "Ru 4d": {"electrons_per_atom": 7.3, "centre_eV": -3.45, "lower_mark_eV": -5.1, "upper_mark_eV": -1.7}}, "states_at_the_fermi_level_per_eV_per_atom": 0.36, "mean_states_per_eV_per_atom_in_ranges_from_the_fermi_level": {"−1.5 to 0 eV": 0.66, "−0.3 to 0 eV": 0.34, "0 to 0.3 eV": 0.47, "0 to 1.5 eV": 1.07}, "shares_at_the_fermi_level_percent": {"Ta 5d": 43, "Ru 4d": 25, "Nb 4d": 19, "the rest": 14}, "states_at_the_fermi_level_per_eV_per_atom_of_its_element": {"Ta 5d": 0.31, "Nb 4d": 0.42, "Ru 4d": 0.27}}, "ground_state": {"method": "r²SCAN", "program": "our DFT code", "energy_above_hull_meV_per_atom": 0, "magnetic_order": "none"}, "notes_on_the_results": {"notes": ["Within 1.5 eV of the Fermi level the density of states, per eV and atom and averaged over about 0.1 eV, is highest (1.35) at +1.40 eV. Within 1.5 eV of the Fermi level it is lowest (0.33) at −0.20 eV."]}, "run_times": {"this_property": ["Our DFT code, r²SCAN single point with density of states (6 atoms, 704 k-points, 4,725-point k-mesh for the density of states): 25 s on 16 vCPUs (AMD EPYC)."]}}